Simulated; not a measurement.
{"formula": "Ti6Pt7Ga16", "space_group": "Fm-3m", "property": "relaxed structure and formation energy", "method": {"name": "r²SCAN", "program": "dft", "known_error": "On alloys and other crystals with few anions or none in our tests, it missed measured formation enthalpies by 0.05 eV per atom and volumes by 1.5% on average. Its competing phases and elements may have used any of our builds. Put on one zero, their energies agreed within 0.13 meV per atom in nine of ten, but about one magnetic run in fifty ended in another state."}, "notes": ["DFT took every step of the relaxation. No distortion of lower symmetry was looked for, except any that an order of spins or orbitals brings, so the crystal may be unstable against one.", "The values with spin–orbit coupling rest on a further run, with no atom moved. All the others leave it out.", "The hull is built from a list of measured and predicted phases of these elements, in the same method. Most of those were relaxed by a learned potential and then loosely by DFT, which in a few left the potential's cell as it was.", "In our tests the cohesive energies of 22 transition metals missed by 0.4 eV per atom on average, and a compound carries its elements' errors in proportion.", "The states at the Fermi level are averaged over about 0.1 eV.", "A label such as Pt1 counts that element's sites, in the structure's order.", "The formation energy is relative to ω-Ti (lower in r²SCAN than its usual form), fcc Pt and α-Ga.", "Our list of phases has no other structure of this formula, so none was compared."], "values": {"formation_energy_eV_per_atom": -0.592, "energy_above_hull_meV_per_atom": 94, "cohesive_energy_eV_per_atom": 4.5, "band_gap_eV": 0.0, "states_at_fermi_level_per_eV_per_atom": 0.35, "unenhanced_sommerfeld_coefficient_mJ_per_K2_per_mol_of_atoms": 0.84, "density_g_per_cm3": 10.04, "volume_Å3_per_atom": 15.8, "magnetic_order": "none", "formation_energy_with_spin_orbit_eV_per_atom": -0.584, "band_gap_with_spin_orbit_eV": 0.0, "states_at_fermi_level_with_spin_orbit_per_eV_per_atom": 0.36, "dimensions_of_bonding": 3, "is_polar": false, "nearest_neighbours_Å": {"Pt–Ga": 2.51, "Ti–Ga": 2.67}, "neighbours": {"Ti": "8 Ga (4 at 2.67 and 4 at 3.26 Å), 4 Ti at 3.04 Å and 4 Pt at 3.19 Å", "Pt1": "8 Ga at 2.58 Å [cube]", "Pt2": "8 Ga (4 at 2.51 and 4 at 2.67 Å) and 4 Ti at 3.19 Å [distorted icosahedron]", "Ga1": "4 Pt (1 at 2.58 and 3 at 2.67 Å), 6 Ga (3 at 2.80 and 3 at 2.98 Å) and 3 Ti at 3.26 Å", "Ga2": "3 Pt at 2.51 Å, 3 Ti at 2.67 Å and 3 Ga at 2.80 Å"}, "lowest_mixture_of_other_formulas": [{"formula": "PtGa2", "space_group": "Fm-3m", "share_of_atoms": 0.379, "formation_energy_eV_per_atom": -0.63, "structure_is_from": "the Materials Project"}, {"formula": "TiPtGa", "space_group": "P-62c", "share_of_atoms": 0.345, "formation_energy_eV_per_atom": -0.909, "structure_is_by_analogy": true}, {"formula": "TiGa2", "space_group": "I4_1/amd", "share_of_atoms": 0.276, "formation_energy_eV_per_atom": -0.483, "structure_is_from": "the Materials Project"}], "energy_above_that_mixture_meV_per_atom": 94, "lower_form_from_a_second_start": {"space_group": "Fm-3m", "cell": {"a": 12.224}, "sites": [["Ti", "24e", 0.2947, 0, 0], ["Pt", "4a", 0, 0, 0], ["Pt", "24d", 0, 0.25, 0.25], ["Ga", "32f", 0.1241, 0.1241, 0.1241], ["Ga", "32f", 0.3558, 0.3558, 0.3558]]}}, "structure": {"cell": {"a": 12.237}, "sites": [["Ti", "24e", 0.3245, 0, 0], ["Pt", "4a", 0, 0, 0], ["Pt", "24d", 0, 0.25, 0.25], ["Ga", "32f", 0.1217, 0.1217, 0.1217], ["Ga", "32f", 0.3462, 0.3462, 0.3462]], "relaxed_in": "r²SCAN", "before_relaxation": {"source": "a calculated one from the Materials Project", "space_group": "Fm-3m", "cell": {"a": 12.351}, "sites": [["Ti", "24e", 0.3212, 0, 0], ["Pt", "4a", 0, 0, 0], ["Pt", "24d", 0, 0.25, 0.25], ["Ga", "32f", 0.1215, 0.1215, 0.1215], ["Ga", "32f", 0.3458, 0.3458, 0.3458]]}}, "notes_on_the_results": {"notes": ["Started from a learned potential's guess instead, DFT relaxes the crystal into another form, with space group Fm-3m and 15.75 Å³ per atom, which is 5 meV per atom lower, and which the energy above the hull doesn't count. That form is ferromagnetic, with moments of up to 0.16 μB within atomic spheres.", "Neighbours in that form: Ti has 8 Ga (4 at 2.60 and 4 at 2.99 Å) and 4 Pt at 3.10 Å. Pt1 has 8 Ga at 2.63 Å [cube]. Pt2 has 8 Ga (4 at 2.54 and 4 at 2.65 Å) and 4 Ti at 3.10 Å. Ga1 has 4 Pt (1 at 2.63 and 3 at 2.65 Å), 6 Ga (3 at 2.85 and 3 at 3.03 Å) and 3 Ti at 2.99 Å. Ga2 has 3 Pt at 2.54 Å, 3 Ti at 2.60 Å and 3 Ga at 2.85 Å. The shortest Ti–Ti distance is 3.55 Å.", "The other values and the later notes are of the crystal, and not of that form.", "The relaxed crystal is itself among the listed phases, one from the Materials Project, and the Materials Project or the COD lists a sample in its space group.", "No lower state came from starting with parallel or opposed spins."]}, "run_times": {"relaxation_and_ground_state": ["The learned potential PET-MAD, first guess at the structure, which DFT may not use (29 atoms): 19 s on 4 vCPUs (AMD EPYC).", "r²SCAN single point, 9 runs (29 atoms): from 15 s (4×4×4 k-mesh, light settings) to 32 s (3×3×3 k-mesh, spin-polarised) on 4 vCPUs (AMD EPYC), summing to 3.9 min.", "r²SCAN single point, 17 runs: from 10 s (29 atoms, 6×6×6 k-mesh) to 69 s (58 atoms, 32 k-points, spin-polarised, light settings) on 16 vCPUs (AMD EPYC), summing to 10 min.", "r²SCAN relaxation, 4 runs (29 atoms): from 8 s (3×3×3 k-mesh, 4 steps) to 40 s (5×5×5 k-mesh, spin-polarised, 5 steps) on 16 vCPUs (AMD EPYC), summing to 95 s.", "r²SCAN single point with band energies (29 atoms, 5×5×5 k-mesh, bands at 29 k-points): 14 s on 16 vCPUs (AMD EPYC).", "r²SCAN single point with density of states (29 atoms, 4×4×4 k-mesh, 8×8×8 k-mesh for the density of states): 14 s on 16 vCPUs (AMD EPYC).", "r²SCAN+SOC single point with density of states (29 atoms, 4×4×4 k-mesh, 8×8×8 k-mesh for the density of states): 50 s on 16 vCPUs (AMD EPYC).", "Together these used 3.7 vCPU-hours."]}}